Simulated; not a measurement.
{"formula": "Rb3Sr2CaCl9", "space_group": "P-3m1", "property": "refractive index and optical absorption", "method": {"name": "r²SCAN+rVV10 by independent particles, moved to HSE06's gap, without excitons, local fields, phonons or spin–orbit coupling", "program": "dft", "known_error": "In our tests on 54 crystals with direct gaps over 1.2 eV, it missed the refractive index measured below the gap by 3% on average, while Abbe numbers were about a quarter too high, and absorption near the edge was often only half the measured."}, "notes": ["The onsets rest on HSE06's gap, which is too narrow in such halides, and leave out excitons, which lower a real edge and so take back part of that error. In our tests on five, that gap lay from 1.5 eV under the measured edge of absorption to 0.3 above it.", "The remaining notes are on the crystal's structure and ground state.", "The gap of a halide in r²SCAN+rVV10 is typically 25 to 35% too narrow, by our tests."], "values": {"refractive_index_at_long_wavelengths": 1.59, "electronic_permittivity": 2.52, "refractive_index_at_589_nm": 1.61, "birefringence_at_long_wavelengths": 0.0, "birefringence_at_589_nm": 0.001, "abbe_number": 46, "onset_of_direct_absorption_at_1_per_μm_eV": 6.37, "onset_above_band_gap_eV": 0.26, "onset_of_direct_absorption_at_10_per_μm_eV": 7.39, "direct_absorption_at_589_nm_per_μm": 0, "efficiency_of_an_ideal_solar_cell_0.5_μm_thick_by_direct_absorption_percent": 0.0}, "structure": {"cell": {"a": 7.785, "c": 9.571}, "sites": [["Rb", "1a", 0, 0, 0], ["Rb", "2d", "1/3", "2/3", 0.3393], ["Sr", "2d", "1/3", "2/3", 0.8267], ["Ca", "1b", 0, 0, 0.5], ["Cl", "3e", 0.5, 0, 0], ["Cl", "6i", 0.1626, 0.8374, 0.6596]], "relaxed_in": "r²SCAN+rVV10", "starting_structure": "a calculated one from the Alexandria database"}, "ground_state": {"method": "r²SCAN+rVV10", "program": "dft", "energy_above_hull_meV_per_atom": 74, "magnetic_order": "none"}, "notes_on_the_results": {"notes": ["Every transition is moved up by 0.71 eV, which makes the least direct gap 6.22 eV, as in HSE06. The band gap in HSE06 is 6.11 eV, and without phonons nothing is absorbed between the two.", "The transition across r²SCAN+rVV10's least direct gap, at Γ, is forbidden or nearly so: its Kane energy 2|p|²/m is under 0.01 eV. The first transition at that point whose mean Kane energy is 1 eV or more lies 0.13 eV higher.", "Up to 13 eV, the mean ε₂, smoothed by 0.1 eV, has peaks of 4.4 at 8.7 eV, 3.8 at 9.5 eV and 3.0 at 11.2 eV."]}, "run_times": {"this_property": ["HSE06 single point with band energies (15 atoms, 18 k-points, bands at 3 k-points): 36 s on 16 vCPUs (Intel Xeon).", "r²SCAN+rVV10 single point with independent-particle optics (15 atoms, 36 k-points, 169 bands, k·p interpolation between the k-points): 2.2 min on 4 vCPUs (Intel Xeon).", "r²SCAN+rVV10 single point with independent-particle optics (15 atoms, 36 k-points, 1 k-point for the optics, 68 empty bands): 48 s on 4 vCPUs (Intel Xeon).", "Together these used 21 vCPU-minutes."]}}